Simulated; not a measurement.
{"formula": "Ca3Mg7Al2", "space_group": "R-3m", "property": "plasma frequency and Fermi velocity", "method": {"name": "r²SCAN", "program": "The DFT code and BoltzTraP2 26.3.1", "known_error": "In our tests on 28 metals, its plasma frequencies missed the measured ones by 13% in the median and were mostly too high, most of all in the magnets Fe and FeSn, at 1.7 and 2.6 times the measured."}, "notes": ["BoltzTraP2 interpolated the bands from 1513 irreducible k-points. The sums over the Fermi surface are at 300 K, without spin–orbit coupling. The plasma frequency is Drude's, unscreened. All electrons are taken to have one mean free path λ, which isn't calculated. Correlations that make electrons heavier are left out."], "structure": {"cell": {"a": 6.081, "c": 29.008}, "sites": [["Ca", "3a", 0, 0, 0], ["Ca", "6c", 0, 0, 0.1443], ["Mg", "3b", 0, 0, 0.5], ["Mg", "18h", 0.1655, 0.8345, 0.2541], ["Al", "6c", 0, 0, 0.3337]], "relaxed_in": "r²SCAN", "starting_structure": "a calculated one from the Alexandria database"}, "values": {"plasma_frequency_eV": 3.69, "rms_fermi_velocity_1e5_m_per_s": 5.14, "resistivity_times_mean_free_path_1e-16_ohm_m2": 20.0, "lowest_plasma_frequency_eV": 3.28, "highest_plasma_frequency_eV": 3.87, "resistivity_times_mean_free_path_along_best_axis_1e-16_ohm_m2": 18.7, "resistivity_times_mean_free_path_along_worst_axis_1e-16_ohm_m2": 23.3}, "ground_state": {"method": "r²SCAN", "program": "dft", "energy_above_hull_meV_per_atom": 64, "magnetic_order": "none"}, "notes_on_the_results": {"notes": ["The plasma frequency is 3.87 eV in the ab plane and 3.28 along c, with a root mean square of 3.69. On their own k-mesh, these sums have 0.51 states per eV and atom at the Fermi level.", "The resistivity times λ is 18.7 × 10⁻¹⁶ Ω m² in the ab plane and 23.3 along c, with a harmonic mean of 20.0."]}, "run_times": {"this_property": ["r²SCAN single point with band energies, 9 runs (12 atoms, 196 k-points): from 7 s (bands at 35 k-points) to 37 s (bands at 1,513 k-points) on 16 vCPUs (AMD EPYC), summing to 2.6 min.", "BoltzTraP2, band interpolation and Boltzmann transport, 5 runs (12 atoms): from 4 s (7 bands, 35 irreducible k-points) to 20 s (8 bands, 1,513 irreducible k-points) on 4 vCPUs (AMD EPYC), summing to 44 s.", "Together these used 44 vCPU-minutes."]}}